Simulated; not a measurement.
{"formula": "C10H6CdN10O6", "space_group": "C2/c", "property": "orbital make-up of the electronic states", "method": {"name": "r²SCAN+rVV10, with Löwdin's projections of the states", "program": "our DFT code", "known_error": "In our tests on 61 crystals, our DFT code and VASP agreed within 0.05 eV on a centre and 1 point on a share nine times in ten, but another choice of orbitals often changes a share by 10 to 60% of itself, and typically moves a centre by 0.1 eV, or by 0.3 for an early metal's d and 0.7 for a metal's p."}, "notes": ["Our DFT code projects the states on free atoms' orbitals, made orthogonal by Löwdin's method, and our own script averages over energy, so counts and shares are approximate.", "A shell's centre is the mean energy of the middle 80% of its filled states, over all its element's atoms, and its marks are the means around their 10% and 90% points. Its count includes its share of the bonds, so a formally empty shell has one too.", "In our tests against measurement (in arXiv:1505.05245 and arXiv:2007.11150), r²SCAN put the d states of Zn and Cd 1.6 to 3.2 eV too high.", "Energies are from the valence-band top, and states are counted down to −12 eV, or −17 for Cd 4d. A shell may have gaps between its marks, so its centre is a mean and needn't be a level. Weight in a distant band can pull a mark far out, and the centre too.", "The shares of the highest filled and the lowest empty state are means over any states that are degenerate with them. Those within 0.3 eV can differ, since a flatter band nearby can outweigh that state.", "The rest of the states lies in shells that aren't named, such as most elements' outer s, or in no orbital, as between the atoms. Most metals' empty p shells aren't projected on, so their neighbours' counts and shares take in part of that weight.", "The remaining notes are on the crystal's structure and ground state.", "The gap in r²SCAN+rVV10 is typically 20 to 30% too narrow, by our tests."], "caution": "Some of these results are doubtful; see the notes after them.", "structure": {"cell": {"a": 17.902, "b": 6.243, "c": 13.828, "beta": 108.41}, "sites": [["Cd", "4e", 0, 0.2433, 0.25], ["C", "8f", 0.0528, 0.4576, 0.5846], ["C", "8f", 0.1138, 0.4141, 0.6814], ["C", "8f", 0.1661, 0.4839, 0.8508], ["C", "8f", 0.1748, 0.271, 0.6876], ["C", "8f", 0.227, 0.3406, 0.8561], ["O", "8f", 0.0043, 0.048, 0.6386], ["O", "8f", 0.098, 0.1852, 0.9747], ["O", "8f", 0.1131, 0.053, 0.3676], ["N", "8f", 0.0057, 0.4095, 0.4149], ["N", "8f", 0.0597, 0.3653, 0.5005], ["N", "8f", 0.0698, 0.0617, 0.9027], ["N", "8f", 0.1091, 0.4809, 0.2637], ["N", "8f", 0.2314, 0.2338, 0.7747], ["H", "8f", 0.1631, 0.4284, 0.4171], ["H", "8f", 0.1765, 0.1853, 0.6201], ["H", "8f", 0.2264, 0.1852, 0.0725]], "relaxed_in": "r²SCAN+rVV10", "starting_structure": "a measured one from the Crystallography Open Database"}, "values": {"filled_shells": {"Cd 4d": {"electrons_per_atom": 10.0, "centre_eV": -6.49, "lower_mark_eV": -7.5, "upper_mark_eV": -5.2}, "C 2p": {"electrons_per_atom": 2.5, "centre_eV": -5.79, "lower_mark_eV": -10.6, "upper_mark_eV": -1.3}, "O 2p": {"electrons_per_atom": 4.5, "centre_eV": -3.18, "lower_mark_eV": -8.3, "upper_mark_eV": -0.5}, "N 2p": {"electrons_per_atom": 3.0, "centre_eV": -5.0, "lower_mark_eV": -9.7, "upper_mark_eV": -1.1}, "H 1s": {"electrons_per_atom": 0.7, "centre_eV": -6.18, "lower_mark_eV": -10.5, "upper_mark_eV": -3.3}}, "shares_within_0.3_eV_of_the_valence_band_top_percent": {"O 2p": 60, "N 2p": 25, "C 2p": 6, "Cd 4d": 2, "H 1s": 1, "the rest": 7}, "shares_within_0.3_eV_of_the_conduction_band_bottom_percent": {"N 2p": 93, "C 2p": 3, "O 2p": 1, "the rest": 3}, "shares_of_the_highest_filled_state_percent": {"N 2p": 63, "C 2p": 14, "O 2p": 4, "H 1s": 2, "Cd 4d": 1, "the rest": 15}, "shares_of_the_lowest_empty_state_percent": {"N 2p": 89, "C 2p": 6, "O 2p": 1, "the rest": 3}}, "ground_state": {"method": "r²SCAN+rVV10", "program": "our DFT code", "energy_above_hull_meV_per_atom": 535, "magnetic_order": "none"}, "notes_on_the_results": {"notes": ["What a shell has below the lowest energy that is counted, as in the 2s bands of N, O and F, is left out, so its count can be short. That limit may run through a band here, so the marks and centres of C 2p and H 1s may depend on it."]}, "run_times": {"this_property": ["Our DFT code, r²SCAN+rVV10 single point with density of states (66 atoms, 75 k-points, 500-point k-mesh for the density of states): 4.3 min on 16 vCPUs (Intel Xeon)."]}}